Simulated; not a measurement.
{"material": "amorphous SiO₂/largely crystalline HfO₂ with an oxide layer of Rb", "family": "dipole layers between amorphous silica and largely crystalline hafnia", "design": {"dopant": "Rb", "codopant": null, "share": 50}, "added_cations_1e14_per_cm2": {"Rb": 7.26}, "method": "Learned potentials made this structure. NEP89 quenched the two films, and PET-MAD relaxed them, and then, with every mass set to 25 u, melted the middle of the stack at 5000 K, held it at 3200 K for 4.5 ps, cooled it to 1400 K in 9 ps and then to 100 K, and relaxed it. r²SCAN at 500 eV (PAW, Γ point, dipole correction) then relaxed it for up to 12 steps, towards 0.12 eV/Å. Atoms tagged 0 stayed where the potentials put them, and those tagged 2 moved as one body. The undoped stacks' and crystalline oxides' values were calculated beforehand in the DFT code, with the same PAW files. A threshold shift is the vacuum step of a blank, which is the same stack with a layer of HfO₂, less this stack's.", "check_against_measurements": "This method missed its check: for six elements, differences between mean shifts were 0.32 V off, where 0.25 was allowed and predicting no change gives 0.44. That supports a large change's direction, and not its size. The other quantities are unchecked. No measured shift was compared for Rb.", "limits": "There is no silicon channel, gate metal or fixed charge, and the layer was put at the interface by hand. The potentials have no explicit long-range electrostatics. PET-MAD's energies favour large dipoles more than r²SCAN's do, so it probably exaggerates differences between layers. The slab's free faces can set its gap. The melt's height is fixed by an assumed volume for each oxide, which the added thickness mostly repeats.", "note": "This is one small glass. Its step scatters from glass to glass by 0.6 to 1.2 V, depending on the layer, so only the mean of many is a prediction. A state's shares are as the DFT code divides it among the atoms, and another division would give other shares.", "zero_of_the_shifts": "The blank only adds HfO₂ to HfO₂, which should shift nothing, yet its vacuum step lies 0.26 ± 0.05 V from that of the stack with no layer, for an unknown cause. So the zero of these shifts is unsure by about that much, and those from the blank were mostly more negative than the measured ones.", "threshold_shift_of_all_cells_V": {"mean": -2.166, "standard_error": 0.126, "cells": 112, "mean_from_the_stack_with_no_layer": -1.906}, "r2SCAN": {"vacuum_step_hafnia_less_silica_eV": 0.989, "slab_gap_eV": 3.01, "highest_filled_state_shares": {"O": 0.96, "Si": 0.0, "Hf": 0.04, "Rb": 0.0}, "lowest_empty_state_shares": {"O": 0.67, "Si": 0.26, "Hf": 0.0, "Rb": 0.07}, "threshold_shift_V": -2.669, "largest_force_left_eV_per_angstrom": 0.119, "dopants": {"Rb": {"effective_coordination_number": 4.69, "oxygen_bond_angstrom": 2.915, "share_of_its_oxygens_on_Si": 0.52, "share_of_its_oxygens_on_Hf": 0.6}}, "Si_O_Si_bridges": 43, "oxygens_on_one_Si": 9, "O_O_bonds": 0}, "structure_from_the_learned_potentials": {"cell_angstrom": [10.5, 10.5, 30.0], "elements": "O O Si O O Si O Si Si O O O Si O O O O O O O O O O Si O O O O O Si Si O Si Si O O O O Si O O O O Si Si O Si Si Si O O Si Si O Si O O O Si O O O Si O Si O O Si O O O Si O O Hf O O O Hf O Hf O O O O O O Hf O O Hf O O O O O Hf O Hf O Hf O Hf O Hf Hf O Hf Hf Hf O Hf O O Hf O O Hf O Hf O Hf O O O O O O O O Hf Hf O Hf O O O O Hf O Hf O O O Rb Rb Rb O Rb O O Rb Rb Rb O Rb", "tags": "101110010000011110111100011001100101111000100010100000101101001000011010121221211211122112111121122211222212222121212122112212211112111222211212111111111111", "positions_angstrom": [[6.656, 6.876, 11.12], [4.267, 9.809, 8.992], [1.358, 4.719, 10.862], [9.023, 4.059, 18.45], [7.64, 9.392, 11.365], [1.011, 0.326, 6.945], [6.202, 9.382, 7.072], [4.606, 1.426, 10.903], [4.406, 6.244, 7.414], [1.91, 1.123, 5.844], [3.037, 5.492, 7.804], [6.726, 3.792, 5.384], [10.164, 8.204, 6.832], [1.234, 6.468, 10.247], [7.506, 1.556, 11.712], [5.575, 8.761, 15.387], [6.943, 10.131, 13.701], [7.624, 4.59, 7.802], [2.104, 8.99, 10.411], [3.108, 0.959, 10.436], [4.462, 2.827, 11.686], [1.748, 3.949, 9.498], [8.337, 10.475, 8.062], [10.288, 6.881, 9.374], [7.386, 8.302, 9.111], [0.085, 4.341, 11.659], [5.232, 0.267, 11.888], [5.408, 3.419, 7.666], [9.9, 5.67, 8.368], [5.205, 6.839, 11.886], [6.517, 8.517, 14.12], [10.489, 1.35, 7.65], [3.357, 1.663, 6.37], [2.314, 7.584, 11.211], [8.288, 2.269, 6.731], [1.816, 7.591, 12.675], [3.59, 3.735, 14.061], [2.688, 4.786, 11.772], [7.739, 7.96, 10.609], [9.252, 4.658, 5.88], [2.946, 2.609, 7.651], [0.332, 9.541, 6.219], [7.77, 7.58, 14.225], [2.288, 4.052, 7.98], [7.985, 3.82, 6.412], [8.599, 2.178, 9.366], [7.215, 2.26, 10.24], [4.647, 9.438, 7.451], [2.782, 10.138, 9.514], [0.233, 6.815, 6.197], [1.908, 10.267, 8.169], [6.268, 4.406, 8.655], [8.918, 1.454, 7.969], [4.84, 5.424, 6.048], [7.492, 4.205, 19.039], [10.433, 8.205, 8.446], [5.11, 5.32, 12.468], [6.734, 3.841, 10.123], [7.622, 9.087, 7.726], [9.203, 7.202, 10.561], [4.16, 0.255, 6.598], [5.475, 5.844, 8.622], [6.849, 0.078, 12.157], [4.175, 7.852, 7.204], [10.364, 5.351, 6.836], [8.543, 8.26, 6.673], [1.026, 4.237, 6.978], [3.955, 4.13, 12.583], [3.893, 7.175, 10.969], [4.233, 2.712, 5.454], [5.812, 1.534, 9.773], [5.255, 3.833, 6.069], [1.062, 2.543, 18.547], [6.699, 0.822, 24.556], [7.175, 0.794, 18.969], [6.702, 4.322, 24.565], [1.448, 0.82, 24.556], [3.487, 0.094, 16.434], [2.743, 9.563, 24.187], [3.905, 2.247, 18.315], [5.893, 6.553, 19.587], [9.469, 2.57, 22.796], [2.955, 7.678, 16.923], [10.022, 3.696, 15.63], [5.259, 0.736, 20.792], [9.14, 7.822, 24.608], [6.747, 6.069, 22.604], [4.456, 2.57, 20.164], [8.38, 1.456, 17.534], [6.744, 9.572, 22.598], [3.092, 5.739, 20.8], [3.952, 6.288, 19.125], [0.931, 9.633, 18.722], [5.169, 7.967, 20.937], [6.748, 2.579, 22.602], [10.362, 7.129, 18.226], [1.127, 2.568, 20.505], [1.496, 6.066, 22.604], [2.746, 2.566, 24.19], [6.7, 7.823, 24.557], [3.661, 9.621, 20.7], [5.028, 4.578, 20.88], [7.995, 9.569, 24.182], [4.216, 9.565, 22.796], [0.082, 0.82, 23.082], [7.996, 2.568, 24.186], [3.487, 9.507, 18.755], [7.996, 6.069, 24.189], [2.744, 6.064, 24.191], [0.081, 7.819, 23.083], [3.889, 7.816, 24.614], [2.372, 0.798, 17.898], [3.894, 4.314, 24.616], [0.017, 4.234, 20.941], [5.33, 7.816, 23.086], [10.185, 7.664, 20.92], [4.218, 6.067, 22.803], [4.685, 8.976, 17.15], [1.448, 7.816, 24.559], [0.085, 4.32, 23.086], [6.341, 4.892, 18.133], [10.133, 9.558, 20.231], [9.14, 0.817, 24.607], [9.467, 9.57, 22.791], [6.042, 7.75, 18.093], [3.888, 0.811, 24.609], [1.498, 2.576, 22.603], [5.954, 0.003, 17.772], [10.491, 0.883, 20.961], [2.772, 3.729, 20.583], [1.911, 7.696, 18.606], [5.335, 4.319, 23.09], [1.506, 5.83, 19.5], [10.033, 2.56, 17.164], [2.706, 1.028, 20.342], [4.221, 2.569, 22.803], [1.494, 9.567, 22.6], [9.144, 4.317, 24.61], [5.33, 0.817, 23.084], [6.807, 2.78, 19.559], [9.974, 5.926, 19.821], [1.451, 4.319, 24.564], [8.393, 9.823, 19.488], [9.468, 6.069, 22.8], [5.576, 1.792, 15.712], [8.23, 6.036, 16.425], [3.829, 4.752, 16.901], [2.516, 7.961, 20.618], [1.014, 2.338, 13.801], [0.831, 1.099, 16.524], [5.371, 7.997, 13.002], [1.281, 5.812, 14.568], [3.099, 9.586, 13.964], [8.233, 5.031, 12.714], [7.831, 5.561, 20.002], [9.28, 9.429, 16.561]]}, "structure_after_r2SCAN": {"cell_angstrom": [10.5, 10.5, 30.0], "elements": "O O Si O O Si O Si Si O O O Si O O O O O O O O O O Si O O O O O Si Si O Si Si O O O O Si O O O O Si Si O Si Si Si O O Si Si O Si O O O Si O O O Si O Si O O Si O O O Si O O Hf O O O Hf O Hf O O O O O O Hf O O Hf O O O O O Hf O Hf O Hf O Hf O Hf Hf O Hf Hf Hf O Hf O O Hf O O Hf O Hf O Hf O O O O O O O O Hf Hf O Hf O O O O Hf O Hf O O O Rb Rb Rb O Rb O O Rb Rb Rb O Rb", "tags": "101110010000011110111100011001100101111000100010100000101101001000011010121221211211122112111121122211222212222121212122112212211112111222211212111111111111", "positions_angstrom": [[6.636, 6.901, 11.137], [4.267, 9.809, 8.992], [1.33, 4.733, 10.848], [8.95, 4.246, 18.452], [7.634, 9.417, 11.347], [1.011, 0.326, 6.945], [6.202, 9.382, 7.072], [4.597, 1.462, 10.896], [4.406, 6.244, 7.414], [1.91, 1.123, 5.844], [3.037, 5.492, 7.804], [6.726, 3.792, 5.384], [10.164, 8.204, 6.832], [1.239, 6.484, 10.22], [7.49, 1.561, 11.704], [5.438, 8.873, 15.367], [6.905, 10.156, 13.687], [7.624, 4.59, 7.802], [2.103, 9.01, 10.421], [3.109, 0.992, 10.398], [4.443, 2.864, 11.669], [1.775, 3.955, 9.497], [8.337, 10.475, 8.062], [10.288, 6.881, 9.374], [7.386, 8.302, 9.111], [-0.013, 4.372, 11.516], [5.216, 0.284, 11.849], [5.408, 3.419, 7.666], [9.9, 5.67, 8.368], [5.176, 6.868, 11.891], [6.4, 8.574, 14.133], [10.489, 1.35, 7.65], [3.357, 1.663, 6.37], [2.314, 7.59, 11.209], [8.288, 2.269, 6.731], [1.797, 7.56, 12.664], [3.592, 3.747, 14.074], [2.624, 4.769, 11.797], [7.729, 7.97, 10.62], [9.252, 4.658, 5.88], [2.946, 2.609, 7.651], [0.332, 9.541, 6.219], [7.63, 7.603, 14.217], [2.288, 4.052, 7.98], [7.985, 3.82, 6.412], [8.599, 2.178, 9.366], [7.211, 2.27, 10.244], [4.647, 9.438, 7.451], [2.783, 10.151, 9.521], [0.233, 6.815, 6.197], [1.908, 10.267, 8.169], [6.268, 4.406, 8.655], [8.918, 1.454, 7.969], [4.84, 5.424, 6.048], [7.42, 4.413, 19.039], [10.433, 8.205, 8.446], [5.06, 5.351, 12.462], [6.738, 3.85, 10.114], [7.622, 9.087, 7.726], [9.203, 7.23, 10.552], [4.16, 0.255, 6.598], [5.475, 5.844, 8.622], [6.824, 0.087, 12.15], [4.175, 7.852, 7.204], [10.364, 5.351, 6.836], [8.543, 8.26, 6.673], [1.026, 4.237, 6.978], [3.921, 4.153, 12.597], [3.879, 7.174, 10.931], [4.233, 2.712, 5.454], [5.804, 1.566, 9.757], [5.255, 3.833, 6.069], [1.004, 2.759, 18.523], [6.673, 1.066, 24.536], [7.036, 0.981, 19.06], [6.676, 4.566, 24.546], [1.422, 1.064, 24.536], [3.43, 0.308, 16.456], [2.717, 9.807, 24.167], [3.862, 2.466, 18.31], [5.835, 6.774, 19.606], [9.443, 2.814, 22.777], [2.849, 7.885, 16.896], [9.916, 3.837, 15.623], [5.249, 0.958, 20.726], [9.115, 8.066, 24.588], [6.721, 6.313, 22.584], [4.415, 2.816, 20.149], [8.275, 1.652, 17.61], [6.718, 9.816, 22.579], [3.04, 5.985, 20.814], [3.884, 6.546, 19.125], [0.853, 9.848, 18.772], [5.125, 8.204, 20.911], [6.722, 2.823, 22.582], [10.3, 7.31, 18.189], [1.085, 2.82, 20.49], [1.47, 6.31, 22.584], [2.72, 2.81, 24.17], [6.674, 8.067, 24.537], [3.575, 9.844, 20.718], [4.989, 4.847, 20.85], [7.969, 9.813, 24.162], [4.19, 9.809, 22.777], [0.056, 1.064, 23.062], [7.97, 2.812, 24.166], [3.397, 9.69, 18.759], [7.97, 6.313, 24.169], [2.719, 6.308, 24.172], [0.055, 8.063, 23.063], [3.863, 8.06, 24.594], [2.298, 0.992, 17.926], [3.868, 4.558, 24.596], [-0.035, 4.462, 20.919], [5.304, 8.06, 23.066], [10.145, 7.904, 20.897], [4.192, 6.311, 22.783], [4.628, 9.162, 17.188], [1.422, 8.06, 24.539], [0.059, 4.564, 23.067], [6.271, 5.084, 18.119], [10.049, 9.815, 20.281], [9.114, 1.061, 24.588], [9.441, 9.814, 22.771], [5.995, 7.926, 18.066], [3.862, 1.055, 24.59], [1.472, 2.82, 22.583], [5.896, 0.158, 17.795], [10.45, 1.142, 20.949], [2.735, 3.97, 20.549], [1.844, 7.916, 18.619], [5.309, 4.563, 23.07], [1.445, 6.074, 19.525], [9.924, 2.731, 17.196], [2.668, 1.258, 20.324], [4.195, 2.813, 22.783], [1.468, 9.811, 22.58], [9.118, 4.561, 24.59], [5.304, 1.061, 23.064], [6.721, 3.005, 19.576], [9.92, 6.159, 19.829], [1.425, 4.563, 24.545], [8.306, 10.052, 19.54], [9.442, 6.313, 22.78], [5.518, 2.02, 15.841], [8.137, 6.282, 16.52], [3.791, 4.962, 16.948], [2.47, 8.177, 20.645], [1.022, 2.414, 13.958], [0.718, 1.243, 16.564], [5.279, 8.054, 12.98], [1.232, 6.056, 14.867], [2.941, 9.584, 14.124], [8.308, 5.086, 12.951], [7.763, 5.781, 19.977], [9.153, 9.618, 16.687]]}, "run_times": ["melt and quench of 2 cells with the learned potential PET-MAD, 64 runs (156 atoms): 2,021 to 5,232 s each on 4 vCPUs (AMD EPYC, Intel Xeon).", "r²SCAN relaxation, 121 runs (156 atoms): 140 to 1,164 s each on 16 vCPUs (AMD EPYC, Intel Xeon).", "HSE06 single point, 4 runs (156 atoms): 389 to 1,005 s each on 16 vCPUs (AMD EPYC, Intel Xeon)."]}